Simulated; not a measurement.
{"formula": "GaF3", "space_group": "R-3c", "property": "point defect", "of": {"defect": "Mg on Ga's site"}, "method": {"name": "r²SCAN supercell at one k-point, searched from several starting structures in PBEsol, relaxed in VASP, given its energies by single points in our DFT code, corrected for its size, and set against HSE06's band edges", "program": "VASP 6.6.1 for the supercells' structures, with our DFT code for their energies, our DFT code for the band edges and the permittivity, and pydefect 0.10.1 for the correction", "known_error": "Twenty-four acceptors' levels were 0.26 eV from measured ones on average, and mostly too deep, and localised holes were up to 0.8 eV too deep; formation energies were 0.5 eV off for Schottky and Frenkel pairs, nearly all in halides, and a like calculation of neutral oxygen vacancies was 0.8 eV off. All those tests but the oxygen vacancies' had VASP's energies for the supercells, and not our DFT code's. The cells weren't relaxed again in our DFT code, which would usually change the energies only slightly. A capture's relaxation and emission peak are more sensitive to that."}, "notes": ["Charges from +1 to −1 were calculated, in a supercell of 64 atoms whose images lie 9.9 Å apart. There, at one mean-value k-point, away from Γ, VASP relaxed eleven defect structures with PBEsol, and then, with r²SCAN, the best at each charge that the defect held. A relaxation stops, often at its first step in the second functional, once it is predicted to gain under 4 meV more in the first or 8 meV in the second, and that gain is counted. One that runs out of steps may have up to 50 meV left. The size correction (after Kumagai and Oba) uses a static permittivity of 5.8 to 6.6 by axis.", "The remaining notes are on the crystal's structure and ground state.", "The gap of a halide in r²SCAN is typically 25 to 35% too narrow, by our tests."], "caution": "Some of these results are doubtful; see the notes after them.", "structure": {"cell": {"a": 4.936, "c": 13.1}, "sites": [["Ga", "6b", 0, 0, 0], ["F", "18e", 0.3805, 0, 0.25]], "relaxed_in": "r²SCAN", "starting_structure": "a measured one from the Crystallography Open Database"}, "values": {"host_band_gap_eV": 7.75, "stable_charges": [0, -1], "further_charges_may_be_stable": true, "transition_levels": [{"charges": "0/-1", "above_valence_band_eV": 3.03, "below_conduction_band_eV": 4.72, "kind": "hole localised at the defect"}], "formation_energy_with_fermi_level_at_valence_band_top_eV": {"+1": null, "0": 1.1, "-1": 4.13}, "formation_energy_with_fermi_level_in_mid_gap_eV": 0.26, "growth_for_these_energies": {"favours_the_defect": "most", "chemical_potentials_from_elements_at_0_K_eV": {"Mg": -9.33, "Ga": -8.34}, "in_equilibrium_with": ["F₂ gas at 1000 K and 1 bar", "solid MgF₂ from the Materials Project"]}, "unpaired_electrons": {"0": 1, "-1": 0}, "capture_of_a_carrier": {"charge_before": 0, "captures": "electron", "zero_phonon_line_eV": 4.72, "relaxation_energy_eV": 2.22, "mean_phonon_energy_meV": 42, "huang_rhys_factor": 53.1, "classical_barrier_to_nonradiative_capture_eV": 0.71, "emission_peak_if_radiative_eV": 2.5, "emission_width_at_300_K_eV": 0.88}}, "ground_state": {"method": "r²SCAN", "program": "our DFT code", "energy_above_hull_meV_per_atom": 0, "magnetic_order": "none"}, "notes_on_the_results": {"notes": ["Aligned by the mean electrostatic potential, HSE06's valence-band top lies 1.13 eV below r²SCAN's, and its conduction-band bottom 0.41 eV above r²SCAN's, whose gap is 6.21 eV with the supercell's settings. Unless it is said below, a deep level stays put while those edges move, so its depth changes by that edge's shift.", "The formation energies and levels are from single points in our DFT code with r²SCAN, at the same k-point, on the structures that VASP relaxed: the perfect cell's and the defect's at charges of +1, 0 and −1, and also as the trapped hole distorts it. The elements' energies are our DFT code's too, as the chemical potentials are. The structures, the spins, the orbitals that decide which states count and the relaxation that follows a capture are VASP's. So are r²SCAN's own gap and band edges above, and the energy by which the perfect crystal traps a carrier, which therefore compares only roughly with the energies here.", "At the level (0/−1) the hole is localised on a single F (one with 1 Ga and 1 Mg neighbours). Its energy is taken from the orbital that it empties, in the distorted cell with that orbital filled, since r²SCAN would spread it out, and moves with the valence-band top from r²SCAN to HSE06. It isn't known whether the defect can turn positive, since no starting structure put a second hole into the first one's distortion.", "At a charge of −1, it has 6 F at 1.95 Å, where Ga had 6 F at 1.89 Å. At a charge of 0 the defect has the localised hole. 93% of its orbital is on one F. The F's bond to Ga, of 1.83 Å, lengthens by 0.39 Å, and its bond to Mg, of 1.95 Å, lengthens by 0.20 Å. The F moves 0.22 Å relative to those neighbours.", "At a charge of +1 it or the atoms near it can rearrange, but the best such structure that was found didn't come out stable: it has 5 F at 1.83 to 2.22 Å, where Ga had 6 F at 1.89 Å (of which 1 F is now 2.33 Å away), and lies 0.5 Å off the site, and one F atom has moved 1.0 Å off its site, and two F have formed a bond of 1.42 Å.", "At a charge of 0 the defect can capture an electron from the conduction-band bottom, which frees 4.72 eV. The atoms then move, by 3.5 amu^½ Å in mass-weighted distance, and give 2.22 eV to phonons, so the emission peaks at 2.50 eV. Of that relaxation, 0.63 eV is the correction for the cell's size, mostly for the ions' polarisation beyond it. The motion and its forces are only those within the cell. By the forces that set off that motion, the phonons' mean energy is 42 meV, and so the Huang–Rhys factor is 53. That makes the band 0.72 eV wide at half its height in the cold, and 0.88 eV at 300 K. The two states' parabolas cross 0.71 eV up, which is the classical barrier to capture without light. Any error in HSE06's gap passes into these energies. Stiff modes rule the phonons' mean energy, so the Huang–Rhys factor is a lower bound. In our tests in GaN, this method's emission peaks were 0.15 to 0.9 eV too low.", "By this method a hole also traps itself in the perfect crystal, by 1.77 eV, so no more than the rest of its depth binds it to the defect.", "F₂ is taken as no richer than at 1000 K and 1 bar, and all else is at 0 K. With the Fermi level less than 3.62 eV below the conduction-band bottom its energy is below zero, so it would form until it had pushed the Fermi level back.", "Only the nearest neighbours are listed, so longer bonds may be left out. HSE06 often makes so wide a gap too narrow, by a few tenths of an eV or, in the widest, by over 2 eV, so levels may lie further from one edge or both than is given, and one just inside the true gap may be missed. The edges' error also passes into the formation energies of charged states, and of those with a shallow or localised carrier.", "With two or more holes, this defect may have a lower structure than the search found, since the atoms around it can then bond or move in more ways than were tried. So the values that this is likeliest to change aren't given, and the others are for the structures that were found."]}, "run_times": {"this_property": ["Our DFT code, r²SCAN single point (8 atoms, 100 k-points): 3 s on 4 vCPUs (AMD EPYC 9R45).", "Our DFT code, HSE06 single point with band energies (8 atoms, 4×4×4 k-mesh, bands at 2 k-points): 14 s on 16 vCPUs (Intel Xeon).", "Our DFT code, r²SCAN single point with band energies (8 atoms, 6×6×6 k-mesh, bands at 4 k-points): 5 s on 4 vCPUs (Intel Xeon).", "Our DFT code, r²SCAN DFPT Γ-point phonons, permittivity and Born charges with their ground state (8 atoms, 100 k-points, further k-points of its own for the field's response): 25 s on 4 vCPUs (AMD EPYC).", "pydefect, finite-size charge corrections, 17 runs: 2 to 3 s each on 4 vCPUs, summing to 37 s.", "Our DFT code, r²SCAN single point, 5 runs (64 atoms, 1 k-point): from 11 s (charged cell) to 34 s (spin-polarised) on 4 vCPUs (Intel Xeon), summing to 83 s.", "Our DFT code, r²SCAN single point with band energies (8 atoms, 6×6×6 k-mesh, bands at 18 k-points): 7 s on 4 vCPUs (Intel Xeon).", "Its runs, timed or not, include those on the perfect crystal, and any on an element, but not those behind its hull of competing phases."]}}